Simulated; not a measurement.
{"formula": "ZrNb", "space_group": "P4/nmm", "property": "optical response and colour of a metal", "method": {"name": "r²SCAN", "program": "dft", "known_error": "In our tests on 21 metals, its reflectance near 633 nm missed the measured one by 4 percentage points in the median, but by 19 to 28 in copper, TiN and AuAl₂, and in an earlier test by 38 in VN."}, "notes": ["The spectrum is that of independent particles, without local fields or spin–orbit coupling. The free electrons' damping isn't calculated, but taken as 0.1 eV. The transitions between bands are smeared by 0.1 eV, and their lifetimes, which would smooth peaks and dips, are left out.", "A reflectance is a flat surface's at normal incidence, and the colour is that of its mirror reflection in daylight. They and ε are means over polarisations. The film is free-standing and has that mean ε, and the sunlight is AM1.5G. The sphere is far smaller than the wavelength, and a value for a range is a mean over photon energy.", "The lowest plasmon is taken as the first energy at which ε₁ rises through zero with an ε₂ under 2, or under 5 if that zero is sharp. The strongest peak of energy loss can lie far higher. Over 8 eV ε₁ often grazes zero, so the plasmon can be many eV wide, and another zero could have counted. Its energy hasn't been tested against measurement."], "values": {"unscreened_plasma_energy_of_free_electrons_eV": 5.82, "least_unscreened_plasma_energy_over_polarisations_eV": 4.76, "polarisation_of_plasmon_and_onset": "across c", "lowest_plasmon_eV": 12.01, "interband_onset_eV": null, "reflectance_percent": {"450 nm": 53, "550 nm": 55, "633 nm": 63, "650 nm": 64}, "permittivity_at_633_nm": {"ε1": -8.6, "ε2": 19}, "interband_ε2": {"0.5 eV": 85, "0.75 eV": 61, "1 eV": 46, "1.25 eV": 30, "1.5 eV": 26, "2 eV": 17, "3 eV": 16, "5 eV": 13}, "plasmonic_quality_−ε1/ε2_at_633_nm": 0.46, "colour_CIELAB": {"L*": 80, "a*": 4, "b*": 3, "C*": 5}, "sunlight_absorbed_by_an_opaque_piece_percent": 34, "daylight_through_a_10_nm_film_percent": 25, "width_of_hyperbolic_range_eV": 0.0, "absorption_of_a_small_sphere_in_water_um2_per_um3": {"400 to 700 nm": 15, "700 to 1350 nm": 3.9}, "mean_interband_ε2_from_800_to_2500_nm": 47}, "structure": {"origin_choice": 2, "cell": {"a": 3.379, "c": 7.212}, "sites": [["Zr", "2c", 0.25, 0.25, 0.146], ["Nb", "2c", 0.25, 0.25, 0.5995]], "relaxed_in": "r²SCAN", "starting_structure": "a calculated one from the Alexandria database"}, "ground_state": {"method": "r²SCAN", "program": "dft", "energy_above_hull_meV_per_atom": 55, "magnetic_order": "none"}, "notes_on_the_results": {"notes": ["The free electrons' plasma energy is 5.82 eV (6.3 across c and 4.8 along c). The plasmon is given for light polarised across c, where the crystal conducts best. That polarisation's ε₁ first rises through zero at 3.84 eV, but with an ε₂ of 13 that is too damped to count as a plasmon. The lowest zero that is sharp, or has little loss, is the plasmon at 12.01 eV.", "Up to 8 eV, the mean ε₂ of the transitions between bands has a local peak of 20 at 4.5 eV. For light polarised across c, the ε₂ of the transitions between bands is already over 1 at 0.3 eV, the lowest energy that is looked at, so no onset is given. A clear window, in which it stays under 1 just above the plasmon, is looked for only where the plasmon lies under 5 eV.", "At 633 nm, depending on the polarisation, it reflects 61% across c and 66% along c, a contrast of 5 points.", "Between 0.5 and 5 eV, a small sphere of it in water absorbs with its most prominent peak at 3.80 eV, where its cross-section for each volume is 29 μm² per μm³ and ε is −0.34 + 13i for the polarisation that absorbs most. By 5 eV that cross-section has risen further, to 35. The sphere's plasmon needs ε₁ near −3.5 and a small ε₂.", "From 4.30 eV to 4.42 eV, ε₁ is negative for one polarisation and positive for another, and that is the widest of several such stretches. But to count as hyperbolic it has to be larger in size than ε₂ in both, and no such range is 0.05 eV wide. Within that stretch it comes nearest at 4.36 eV, where ε is −1.3 + 19i across c and 1.5 + 20i along c."]}, "run_times": {"this_property": ["r²SCAN single point with independent-particle optics (4 atoms, 726 k-points, 45 empty bands, k·p interpolation between the k-points): 3.2 min on 4 vCPUs (AMD EPYC)."]}}